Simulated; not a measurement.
{"formula": "Ba3AlGe2", "space_group": "Pnma", "property": "relaxed structure and formation energy", "method": {"name": "r²SCAN", "program": "dft", "known_error": "On alloys and other crystals with few anions or none in our tests, it missed measured formation enthalpies by 0.05 eV per atom and volumes by 1.5% on average. Its competing phases and elements may have used any of our builds. Put on one zero, their energies agreed within 0.13 meV per atom in nine of ten, but about one magnetic run in fifty ended in another state."}, "notes": ["The states at the Fermi level are averaged over about 0.1 eV.", "A label such as Ba1 counts that element's sites, in the structure's order.", "The formation energy is relative to bcc Ba, fcc Al and diamond Ge.", "Our list of phases has no other structure of this formula, so none was compared."], "values": {"formation_energy_eV_per_atom": -0.578, "energy_above_hull_meV_per_atom": 44, "cohesive_energy_eV_per_atom": 3.49, "band_gap_eV": 0.0, "states_at_fermi_level_per_eV_per_atom": 0.23, "unenhanced_sommerfeld_coefficient_mJ_per_K2_per_mol_of_atoms": 0.55, "density_g_per_cm3": 4.66, "volume_Å3_per_atom": 34.73, "magnetic_order": "antiferromagnetic", "kind_of_order_is_decided_in_this_method": true, "net_moment_μB_per_formula_unit": 0.0, "dimensions_of_bonding": 3, "is_polar": false, "nearest_neighbours_Å": {"Al–Ge": 2.58, "Ba–Ge": 3.31}, "neighbours": {"Ba1": "5 Ge (2 at 3.38, 2 at 3.65 and 1 at 3.94 Å), 1 Al at 3.51 Å and 3 Ba (1 at 4.03 and 2 at 4.29 Å)", "Ba2": "4 Ge (2 at 3.31, 1 at 3.52 and 1 at 3.55 Å), 2 Al at 3.36 Å and 6 Ba at 4.14 to 4.47 Å", "Ba3": "5 Ge (1 at 3.43, 2 at 3.45 and 2 at 3.65 Å), 3 Al (2 at 3.56 and 1 at 3.68 Å) and 6 Ba at 4.03 to 4.37 Å", "Al": "3 Ge (1 at 2.58 and 2 at 2.66 Å) and 6 Ba at 3.36 to 3.68 Å", "Ge1": "1 Al at 2.58 Å and 7 Ba (6 at 3.31 to 3.45 and 1 at 3.94 Å)", "Ge2": "2 Al at 2.66 Å (119° apart) and 7 Ba at 3.43 to 3.65 Å"}, "lowest_mixture_of_other_formulas": [{"formula": "Ba3Al2Ge2", "space_group": "Immm", "share_of_atoms": 0.583, "formation_energy_eV_per_atom": -0.586, "structure_is_from": "the Materials Project"}, {"formula": "Ba2Ge", "space_group": "Pnma", "share_of_atoms": 0.25, "formation_energy_eV_per_atom": -0.64, "structure_is_from": "the Materials Project"}, {"formula": "BaGe", "space_group": "Cmcm", "share_of_atoms": 0.167, "formation_energy_eV_per_atom": -0.719, "structure_is_from": "the Materials Project"}], "energy_above_that_mixture_meV_per_atom": 44}, "structure": {"cell": {"a": 13.257, "b": 4.575, "c": 13.742}, "sites": [["Ba", "4c", 0.0792, 0.25, 0.1143], ["Ba", "4c", 0.181, 0.25, 0.8043], ["Ba", "4c", 0.3777, 0.25, 0.0597], ["Al", "4c", 0.1433, 0.25, 0.3624], ["Ge", "4c", 0.2976, 0.25, 0.4773], ["Ge", "4c", 0.4484, 0.25, 0.8194]], "relaxed_in": "r²SCAN", "before_relaxation": {"source": "a guess, made by putting other elements into a known structure and scaling its cell", "space_group": "Pnma", "cell": {"a": 13.174, "b": 4.656, "c": 13.803}, "sites": [["Ba", "4c", 0.0731, 0.25, 0.1149], ["Ba", "4c", 0.1883, 0.25, 0.8024], ["Ba", "4c", 0.3767, 0.25, 0.0558], ["Al", "4c", 0.1399, 0.25, 0.3586], ["Ge", "4c", 0.3023, 0.25, 0.4812], ["Ge", "4c", 0.4627, 0.25, 0.8191]]}}, "notes_on_the_results": {"notes": ["DFT reaches this structure both by itself and after a learned potential has taken the relaxation's first steps. No distortion of lower symmetry was looked for, except any that an order of spins or orbitals brings, so the crystal may be unstable against one.", "The hull is built from a list of measured and predicted phases of these elements, in the same method. Most of those were relaxed by a learned potential and then loosely by DFT, which in a few left the potential's cell as it was. Unlike the crystal, the competing phases and elements weren't searched for opposed orders of spins that no one atom holds, which could lower some of them.", "Each spin is spread over several atoms or lies between them. The spin density's absolute value adds up to 0.63 μB per formula unit, and the moments within atomic spheres, without their signs, to 0.09. The state that counts as parallel spins has a net moment of 0.31 μB per formula unit. DFT often gives a metal weak moments that the real one lacks, so this one's may not be real.", "Another opposed order of its spins, which wasn't relaxed, may lie as low, and would have somewhat different moments and bands."]}, "run_times": {"relaxation_and_ground_state": ["The learned potential PET-MAD, first guess at the structure, which DFT may not use (24 atoms): 17 s on 4 vCPUs (AMD EPYC).", "r²SCAN single point, 3 runs (24 atoms): from 26 s (12 k-points, spin-polarised) to 36 s (40 k-points, light settings) on 4 vCPUs, summing to 90 s.", "r²SCAN single point, 11 runs (spin-polarised): from 11 s to 96 s (both of those: 24 atoms, 40 k-points, light settings) on 16 vCPUs, summing to 8.0 min.", "r²SCAN relaxation, 4 runs (24 atoms, spin-polarised): from 54 s (20 k-points, 8 steps) to 3.4 min (48 k-points, 6 steps) on 16 vCPUs, summing to 7.3 min.", "r²SCAN single point, 30 runs (spin-polarised): from 9 s (24 atoms, 20 k-points, light settings) to 3.8 min (48 atoms, 60 k-points) on 16 vCPUs (Intel Xeon), summing to 36 min.", "r²SCAN single point with band energies (48 atoms, 60 k-points, bands at 74 k-points, spin-polarised): 5.9 min on 16 vCPUs (Intel Xeon).", "Together these used 15 vCPU-hours."]}}